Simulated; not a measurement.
{"formula": "Hf3V3N", "space_group": "Fd-3m", "property": "relaxed structure and formation energy", "method": {"name": "r²SCAN", "program": "dft", "known_error": "On magnetic metals in our tests, it missed measured formation enthalpies by 0.08 eV per atom and volumes by 2% on average. Its competing phases and elements may have used any of our builds. Put on one zero, their energies agreed within 0.13 meV per atom in nine of ten, but about one magnetic run in fifty ended in another state."}, "notes": ["A learned potential took the relaxation's first steps, and DFT finished it. No distortion of lower symmetry was looked for, except any that an order of spins or orbitals brings, so the crystal may be unstable against one.", "The values with spin–orbit coupling rest on a further run, with no atom moved and the spins started along c. All the others leave it out.", "The hull is built from a list of measured and predicted phases of these elements, in the same method. Most of those were relaxed by a learned potential and then loosely by DFT, which in a few left the potential's cell as it was.", "In our tests the cohesive energies of 22 transition metals missed by 0.4 eV per atom on average, and a compound carries its elements' errors in proportion.", "The states at the Fermi level are averaged over about 0.1 eV.", "A label such as V1 counts that element's sites, in the structure's order.", "The formation energy is relative to hcp Hf, bcc V and N₂ molecules.", "Our list of phases has no other structure of this formula, so none was compared.", "r²SCAN can give a metal moments that are too large, or that the real one lacks, and can choose the wrong order."], "caution": "Some of these results are doubtful; see the notes after them.", "values": {"formation_energy_eV_per_atom": -0.596, "energy_above_hull_meV_per_atom": 4, "cohesive_energy_eV_per_atom": 6.01, "band_gap_eV": 0.0, "states_at_fermi_level_per_eV_per_atom": 0.81, "unenhanced_sommerfeld_coefficient_mJ_per_K2_per_mol_of_atoms": 1.9, "density_g_per_cm3": 10.69, "volume_Å3_per_atom": 15.59, "magnetic_order": "ferrimagnetic", "kind_of_order_is_decided_in_this_method": false, "net_moment_μB_per_formula_unit": 0.1, "formation_energy_with_spin_orbit_eV_per_atom": -0.6, "band_gap_with_spin_orbit_eV": 0.0, "states_at_fermi_level_with_spin_orbit_per_eV_per_atom": 0.89, "dimensions_of_bonding": 3, "is_polar": false, "nearest_neighbours_Å": {"Hf–N": 2.25, "V–V": 2.57}, "neighbours": {"Hf": "2 N at 2.25 Å (142° apart), 6 V (2 at 2.93, 2 at 3.11 and 2 at 3.13 Å) and 8 Hf (4 at 3.17 and 4 at 3.20 Å)", "V1": "6 V at 2.57 Å and 6 Hf at 3.11 Å [icosahedron]", "V2": "6 V (3 at 2.57 and 3 at 2.66 Å) and 6 Hf (3 at 2.93 and 3 at 3.13 Å) [icosahedron]", "N": "6 Hf at 2.25 Å [NHf₆ octahedron]"}, "lowest_mixture_of_other_formulas": [{"formula": "Hf3N", "space_group": "P6_322", "share_of_atoms": 0.571, "formation_energy_eV_per_atom": -1.051, "structure_is_from": "Alexandria"}, {"formula": "V", "share_of_atoms": 0.429}], "energy_above_that_mixture_meV_per_atom": 4}, "structure": {"origin_choice": 2, "cell": {"a": 12.041}, "sites": [["Hf", "48f", 0.4387, 0.125, 0.125], ["V", "16c", 0, 0, 0], ["V", "32e", 0.203, 0.203, 0.203], ["N", "16d", 0.5, 0.5, 0.5]], "relaxed_in": "r²SCAN", "before_relaxation": {"source": "a calculated one from the Alexandria database", "space_group": "Fd-3m", "origin_choice": 2, "cell": {"a": 12.03}, "sites": [["Hf", "48f", 0.4373, 0.125, 0.125], ["V", "16c", 0, 0, 0], ["V", "32e", 0.2035, 0.2035, 0.2035], ["N", "16d", 0.5, 0.5, 0.5]]}}, "notes_on_the_results": {"notes": ["Another order lies about as low in the rougher runs, and the net moment is small, so the kind of order isn't decided.", "The relaxed crystal is itself among the listed phases, one from Alexandria.", "In its magnetic order, a distortion strains the crystal by up to 0.5%, which is averaged out in the structure that is given."]}, "run_times": {"relaxation_and_ground_state": ["The learned potential PET-OMat, first guess at the structure, which DFT may not use (28 atoms): 10 s on 4 vCPUs (AMD EPYC).", "r²SCAN single point (28 atoms, 3×3×3 k-mesh, spin-polarised): 2.8 min on 4 vCPUs (Intel Xeon).", "r²SCAN single point, 2 runs (28 atoms, 4×4×4 k-mesh, spin-polarised, light settings): 5.5 to 8.2 min each on 32 vCPUs.", "r²SCAN relaxation, 5 runs (28 atoms, 5×5×5 k-mesh): from 17 s (5 steps) to 1.8 min (spin-polarised, 6 steps) on 16 vCPUs (Intel Xeon), summing to 6.0 min.", "r²SCAN single point, 4 runs (28 atoms, 4×4×4 k-mesh, light settings): from 23 s to 2.3 min (spin-polarised) on 4 vCPUs (Intel Xeon), summing to 4.3 min.", "r²SCAN single point, 27 runs: from 14 s (28 atoms, 6×6×6 k-mesh) to 5.7 min (56 atoms, 32 k-points, spin-polarised, light settings) on 16 vCPUs (Intel Xeon), summing to 40 min.", "r²SCAN single point, with its SCF unconverged (28 atoms, 4×4×4 k-mesh, spin-polarised, light settings): 15 min on 16 vCPUs (Intel Xeon).", "r²SCAN single point with band energies (28 atoms, 6×6×6 k-mesh, bands at 65 k-points, spin-polarised): 8.3 min on 16 vCPUs (Intel Xeon).", "r²SCAN single point with density of states (28 atoms, 50 k-points, 400-point k-mesh for the density of states, spin-polarised): 69 s on 16 vCPUs (Intel Xeon).", "r²SCAN+SOC single point with density of states (28 atoms, 50 k-points, 400-point k-mesh for the density of states): 11 min on 16 vCPUs (Intel Xeon).", "Together these used 29 vCPU-hours."]}}